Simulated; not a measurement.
{"formula": "Cs2NaTl3Cl6", "space_group": "C2/m", "property": "spin–orbit splittings at the band edges", "method": {"name": "r²SCAN with spin–orbit coupling", "program": "dft", "known_error": "In our tests on 11 semiconductors with no atom heavier than tellurium, r²SCAN's split-off energies were typically 5% under the measured ones (in Carrier and Wei, arXiv:cond-mat/0403409), while its gaps are usually too narrow, and its spin splittings have had only one test against measurement (Sakano et al., arXiv:1205.3005)."}, "notes": ["The bands, and so the gap, were made self-consistent with spin–orbit coupling, with no atom moved.", "The crystal has an inversion, which with time reversal keeps every level twofold, so no band's spins are split.", "Coordinates of k are in the reciprocal axes of the conventional cell.", "The remaining notes are on the crystal's structure and ground state.", "Without spin–orbit coupling, the gap in r²SCAN+rVV10 of a halide of Tl or Pb is typically about 10% too narrow.", "With spin–orbit coupling a gap in r²SCAN+rVV10 is usually too narrow, so it needn't be nearer the real one than the gap without."], "values": {"r²SCAN_gap_without_the_coupling_eV": 3.78, "r²SCAN_gap_with_the_coupling_eV": 3.59, "valence_top_at": "near k = (0.58, 0, 0.04)", "conduction_bottom_at": "zone-boundary point k = (0, 0, 0.5)", "valence_spin_splitting_meV": 0, "valence_spin_splitting_coefficient_α_eV_Å": 0, "conduction_spin_splitting_meV": 0, "conduction_spin_splitting_coefficient_α_eV_Å": 0}, "structure": {"cell": {"a": 8.044, "b": 13.74, "c": 7.644, "beta": 109.89}, "sites": [["Cs", "4g", 0, 0.3354, 0], ["Na", "2a", 0, 0, 0], ["Tl", "2d", 0, 0.5, 0.5], ["Tl", "4h", 0, 0.1689, 0.5], ["Cl", "4i", 0.2061, 0, 0.7339], ["Cl", "8j", 0.2201, 0.142, 0.2386]], "relaxed_in": "r²SCAN+rVV10", "starting_structure": "a calculated one from the Alexandria database"}, "ground_state": {"method": "r²SCAN+rVV10", "program": "dft", "energy_above_hull_meV_per_atom": 58, "magnetic_order": "none"}, "notes_on_the_results": {"notes": ["Without the coupling, neither edge is a threefold level that lies clear of the other bands, so no split-off energy is given."]}, "run_times": {"this_property": ["r²SCAN single point, 2 runs (12 atoms): 14 s (3×3×3 k-mesh) and 30 s (96 k-points) on 4 vCPUs (Intel Xeon).", "r²SCAN single point with band energies, 2 runs (12 atoms, 3×3×3 k-mesh): 11 s (bands at 80 k-points) and 13 s (bands at 44 k-points) on 16 vCPUs (Intel Xeon).", "r²SCAN single point with band energies (12 atoms, 3×3×3 k-mesh, bands at 30 k-points): 32 s on 4 vCPUs (Intel Xeon).", "r²SCAN+SOC single point with band energies (12 atoms, 3×3×3 k-mesh, with a search for the band edges over many further k-points): 14 s on 16 vCPUs (Intel Xeon).", "Together these used 15 vCPU-minutes."]}}